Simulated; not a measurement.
{"film": "amorphous InGaZnO₄ (cooled at 3 K/ps)", "defect": "two H in an oxygen vacancy", "method": "Plane-wave PAW DFT in our DFT code, at the one k-point (¼, ¼, ¼) and at the film's own fixed lattice. r²SCAN found the structures, with the middle of a smooth cutoff at 330 eV in the searches and then at 540 eV. HSE06, DD-PBE0 and HISS are single points at those structures, at 510 eV. DD-PBE0 has 1/ε∞ = 0.275 of exact exchange, by the film's calculated ε∞, and HISS is a double range-separated hybrid. An even number of electrons was relaxed without spin, and then tested for a lower magnetic state in r²SCAN, but in the hybrids only at saddles with a narrow gap. \"HSE06, relaxed\" is no single point, but has each structure converged again in HSE06. At each charge DFT relaxed starting structures about the site, and for a full shell that stayed there a learned potential proposed more. The lowest form at the site was taken, which needn't be the lowest in the cell. Where hops were searched, it then settled, step by step, into any lower minimum that it reaches with its electrons kept, either over less than 0.2 eV or, if that minimum is no hop away, by a way no higher than its lowest hop. Values are for the settled form unless they say otherwise. At charge 0 only forms with both H on metals were searched, and others may lie lower. At +2, which was searched less widely, the pair is H₂, or one H on metal with a hydroxyl near it. A formation energy has the Fermi level at the conduction edge, counts O from ½O₂ and H from ½H₂ at rest, and has Kumagai and Oba's correction for a charge's images. A level (q/q′) is the Fermi level at which those charges tie. Levels are counted from the same method's conduction edge in the perfect cell, with its atoms at rest, so a negative one is in the gap and a positive one in the band. A hop moves an O or H by over 1.5 Å to another site, or changes what an H is bonded to. It keeps any trapped electrons at every minimum and saddle on its way, and in r²SCAN has a barrier back of at least 0.15 eV. Its barrier is r²SCAN's highest saddle over the start, with no zero-point energy or correction for images. Where it has several, those within 0.1 eV of that one were tested too, and some lower ones, as where its prefactor is large. Its rate adds the waiting time over any of them that lengthens the wait by a quarter or more in some method. An untested one may still be the slowest. A rate is along that one way, and counts no time in any minimum but the start. A hop's end may fall further. A single hop may be undone, so these aren't the activation energies of diffusion. Rates are from harmonic transition-state theory with quantum modes and no thermal expansion, times Skodje and Truhlar's tunnelling factor for a parabolic barrier. A prefactor is one saddle's rate divided by exp(−barrier/kT), so it includes the zero-point energy, which the barrier leaves out. Every method's rate has r²SCAN's prefactor, in which any other mode within 15 cm⁻¹ of zero counts as 15. A site that has no such form, as one that traps nothing, has no value. A hop is a site's lowest of its sort in r²SCAN, even where the defect would sooner ionise. A site has no value where none of that sort was converged, and may have none where its search suggests a lower one, so those that have one needn't be typical. Nor has it one in a method in which the hop is shallow, with a filled level at its start or a counted saddle over the conduction edge or within 0.3 eV of it. Two sites of a cell that give the same values, as where they lead to one form, count once. Each quantity is over the sites that have it in all the methods shown, and a method that lacks over a fifth of its sites isn't shown. Sites are grouped by the metals about the vacant site, the hydroxyl's O or the hydride, and for a level about the O that was taken out.", "film's_making": "The film is modelled by 8 cubic, periodic and stoichiometric cells of 168 atoms, with no surface and no hydrogen of their own. A learned potential cooled each from a melt, at 3 K/ps from 1,900 to 700 K, at no pressure. r²SCAN relaxed the cells to zero pressure, though a cube keeps a shear stress of about 1 GPa, and aged them: it put a vacancy (neutral, and +2) or a proton at each O, or a hydride beside each metal atom, relaxed, undid that and relaxed again, and kept any form that was over 0.04 eV lower with no O–O or metal–metal bond. A wider search can still find lower ones. A sputtered or ALD film isn't made so, and its structure may differ.", "known_errors": {"levels": "At 34 sites r²SCAN's search was repeated with twice the effort and another seed. Of their 60 forms, 49 kept their energy within 0.05 eV. Seven came out lower, by up to 0.4 eV (about 30% of r²SCAN's gap), and four higher, by up to 0.75. Forms in five compositions were relaxed again in cells eight times as large, in r²SCAN at the lower cutoff and with no new search. Some bare vacancies then gave their electrons to the band, and fell by 0.4 to 1.5 eV (30% of r²SCAN's gap or more), so the small cell can hold forms that a film wouldn't. They were all three neutral ones whose filled level lay within 0.3 eV of the conduction edge, three of 13 from there to 0.7, and seven of nine at +1 within 0.6, but none of 13 deeper forms. With electrons kept at the defect, 39 levels moved by 0.05 eV (root mean square; 4% of that gap), and 81 formation energies by 0.06, but 20 others, in which more than five atoms move over 0.5 Å, by 0.18 (15%). At the same structures, 16 r²SCAN levels differed in VASP by 0.04 eV, and 40 formation energies by 0.07 (root mean squares; 3 and 5% of the gap). From each method's conduction edge, 29 levels lay on average 0.57 eV higher in r²SCAN than in the RPA with G₀W₀'s edge, and 0.40 higher in HSE06 (19 and 14% of G₀W₀'s gap). DD-PBE0's and HISS's differed from the RPA's by 2 and 5% of it (root mean squares), though their gaps are 17% wider.", "hops": "At 34 sites r²SCAN's search was repeated with twice the effort and another seed. Of their 50 lowest barriers, 37 stayed within 0.05 eV. The rest moved by a median of 24%, and three several-fold, mostly as the defect began in another form. At the full cutoff and with opposite finite differences, 12 hops' r²SCAN prefactors moved by 0.08 of a decade (root mean square; 20%), but the harmonic approximation itself wasn't tested. Converged again in cells eight times as large, in r²SCAN at the lower cutoff, 61 barriers moved by 0.10 eV (root mean square; 12% of their mean), and most where the defect rearranges the film widely. Nine more had saddles whose filled level lay over r²SCAN's conduction edge or within 0.3 eV of it, and at least four of those ionised. Even with their electrons kept at the defect, the nine fell by 25% on average (17% in HSE06 at those structures), and two by over 75%. At the same structures, 31 r²SCAN barriers differed in VASP by 0.05 eV (root mean square; 6%). Against the RPA at the same structures, 36 barriers of defects with H were on average 12% lower in r²SCAN, and 7 to 8% in HSE06 and DD-PBE0, while HISS's scattered by 12%. For 24 of bare vacancies, the root mean square difference was 5% in HSE06 and DD-PBE0, 10% in r²SCAN and 14% in HISS."}, "lab_check": {"levels": "We found no measured thermodynamic level or formation energy of this defect in an amorphous film, so those and their trends with composition are unchecked. HSE06's gap of amorphous InGaZnO₄ is 21% under measured ones, and DD-PBE0's and HISS's are 8 to 9% over.", "hops": "We found no measured barrier or rate that is known to be this defect's, so these values are unchecked. Models of films' anneals and transistors' drift that were built on like calculations have missed their tests against measurements."}, "density_g/cm³": 5.88, "sites": "8 in 8 cells, each chosen at random, apart from its cell's others", "mean_gap_eV": {"r²SCAN": 1.47, "HSE06": 2.59, "DD-PBE0": 3.54, "HISS": 3.52, "HSE06, relaxed": 2.65}, "sites_that_trap_no_further_electrons_in_r²SCAN,_which_alone_searched_them": 0, "other_sites_by_their_stable_charge_at_the_conduction_edge,_before_any_hop": {"r²SCAN": {"+2": 8}, "HSE06": {"+2": 8}, "DD-PBE0": {"+2": 7, "0": 1}, "HISS": {"+2": 7, "0": 1}, "HSE06, relaxed": {"+2": 8}}, "sites_whose_lowest_way_out_found_in_r²SCAN_is_to_ionise,_by_charge": {"0": 2}, "the level (+2/0) from the conduction edge, in eV": {"sites": 8, "mean": {"r²SCAN": 0.72, "HSE06": 0.52, "DD-PBE0": 0.11, "HISS": 0.11, "HSE06, relaxed": 0.48}, "standard_deviation": {"r²SCAN": 0.17, "HSE06": 0.19, "DD-PBE0": 0.2, "HISS": 0.24, "HSE06, relaxed": 0.18}, "least": {"r²SCAN": 0.47, "HSE06": 0.22, "DD-PBE0": -0.21, "HISS": -0.3, "HSE06, relaxed": 0.18}, "most": {"r²SCAN": 1.01, "HSE06": 0.82, "DD-PBE0": 0.42, "HISS": 0.49, "HSE06, relaxed": 0.76}}, "the level (+2/0) from the conduction edge once each charge has made the most downhill of its lowest few hops, if any, in eV": {"sites": 8, "mean": {"r²SCAN": 0.67, "HSE06": 0.46, "DD-PBE0": 0.05, "HISS": 0.07, "HSE06, relaxed": 0.42}, "standard_deviation": {"r²SCAN": 0.2, "HSE06": 0.23, "DD-PBE0": 0.24, "HISS": 0.28, "HSE06, relaxed": 0.22}, "least": {"r²SCAN": 0.43, "HSE06": 0.17, "DD-PBE0": -0.24, "HISS": -0.3, "HSE06, relaxed": 0.14}, "most": {"r²SCAN": 0.96, "HSE06": 0.8, "DD-PBE0": 0.41, "HISS": 0.51, "HSE06, relaxed": 0.75}}, "the formation energy at charge +2, in eV": {"sites": 8, "mean": {"r²SCAN": 2.62, "HSE06": 2.87, "DD-PBE0": 3.69, "HISS": 3.87, "HSE06, relaxed": 2.94}, "standard_deviation": {"r²SCAN": 0.42, "HSE06": 0.45, "DD-PBE0": 0.46, "HISS": 0.49, "HSE06, relaxed": 0.45}, "least": {"r²SCAN": 2.15, "HSE06": 2.34, "DD-PBE0": 3.14, "HISS": 3.27, "HSE06, relaxed": 2.44}, "most": {"r²SCAN": 3.46, "HSE06": 3.78, "DD-PBE0": 4.61, "HISS": 4.86, "HSE06, relaxed": 3.84}}, "the formation energy at charge 0, in eV": {"sites": 8, "mean": {"r²SCAN": 4.05, "HSE06": 3.91, "DD-PBE0": 3.92, "HISS": 4.09, "HSE06, relaxed": 3.9}, "standard_deviation": {"r²SCAN": 0.43, "HSE06": 0.47, "DD-PBE0": 0.48, "HISS": 0.58, "HSE06, relaxed": 0.47}, "least": {"r²SCAN": 3.57, "HSE06": 3.33, "DD-PBE0": 3.3, "HISS": 3.22, "HSE06, relaxed": 3.33}, "most": {"r²SCAN": 4.71, "HSE06": 4.63, "DD-PBE0": 4.66, "HISS": 4.94, "HSE06, relaxed": 4.63}}, "the energy of filling the same site's vacancy from H₂, from charge 0 to 0, for each H and with electrons at the conduction edge, in eV": {"sites": 8, "mean": {"r²SCAN": 0.2, "HSE06": 0.22, "DD-PBE0": 0.19, "HISS": 0.09, "HSE06, relaxed": 0.21}, "standard_deviation": {"r²SCAN": 0.22, "HSE06": 0.24, "DD-PBE0": 0.25, "HISS": 0.27, "HSE06, relaxed": 0.24}, "least": {"r²SCAN": -0.15, "HSE06": -0.17, "DD-PBE0": -0.21, "HISS": -0.36, "HSE06, relaxed": -0.17}, "most": {"r²SCAN": 0.47, "HSE06": 0.51, "DD-PBE0": 0.49, "HISS": 0.44, "HSE06, relaxed": 0.5}}, "the energy of filling the same site's vacancy from H₂, from charge +2 to 0, for each H and with electrons at the conduction edge, in eV": {"sites": 7, "mean": {"r²SCAN": 0.37, "HSE06": 0.19, "DD-PBE0": -0.23, "HISS": -0.27, "HSE06, relaxed": 0.15}, "standard_deviation": {"r²SCAN": 0.41, "HSE06": 0.41, "DD-PBE0": 0.41, "HISS": 0.44, "HSE06, relaxed": 0.41}, "least": {"r²SCAN": -0.19, "HSE06": -0.31, "DD-PBE0": -0.72, "HISS": -0.68, "HSE06, relaxed": -0.35}, "most": {"r²SCAN": 1.05, "HSE06": 0.89, "DD-PBE0": 0.47, "HISS": 0.5, "HSE06, relaxed": 0.83}}, "the barrier of the lowest hop found at charge 0 (H moves among the metals), in eV": {"sites": 7, "mean": {"r²SCAN": 0.67, "HSE06": 0.73, "DD-PBE0": 0.75, "HISS": 0.87, "HSE06, relaxed": 0.74}, "standard_deviation": {"r²SCAN": 0.3, "HSE06": 0.34, "DD-PBE0": 0.35, "HISS": 0.41, "HSE06, relaxed": 0.33}, "least": {"r²SCAN": 0.31, "HSE06": 0.37, "DD-PBE0": 0.4, "HISS": 0.53, "HSE06, relaxed": 0.39}, "most": {"r²SCAN": 1.23, "HSE06": 1.41, "DD-PBE0": 1.45, "HISS": 1.7, "HSE06, relaxed": 1.42}, "note": "In r²SCAN the defect would probably ionise first at 2 of them."}, "log10 of the rate per second of the lowest hop found at charge 0 (H moves among the metals), at 100 °C": {"sites": 7, "mean": {"r²SCAN": 4.6, "HSE06": 3.8, "DD-PBE0": 3.5, "HISS": 2.0, "HSE06, relaxed": 3.6}, "standard_deviation": {"r²SCAN": 4.0, "HSE06": 4.5, "DD-PBE0": 4.6, "HISS": 5.4, "HSE06, relaxed": 4.4}}, "log10 of the rate per second of the lowest hop found at charge 0 (H moves among the metals), at 250 °C": {"sites": 7, "mean": {"r²SCAN": 7.1, "HSE06": 6.5, "DD-PBE0": 6.3, "HISS": 5.2, "HSE06, relaxed": 6.4}, "standard_deviation": {"r²SCAN": 2.9, "HSE06": 3.3, "DD-PBE0": 3.3, "HISS": 3.9, "HSE06, relaxed": 3.2}}, "log10 of the rate per second of the lowest hop found at charge 0 (H moves among the metals), at 400 °C": {"sites": 7, "mean": {"r²SCAN": 8.5, "HSE06": 8.0, "DD-PBE0": 7.9, "HISS": 7.0, "HSE06, relaxed": 7.9}, "standard_deviation": {"r²SCAN": 2.3, "HSE06": 2.6, "DD-PBE0": 2.6, "HISS": 3.1, "HSE06, relaxed": 2.5}}, "the barrier of the lowest hop found at charge 0 (from two H on metals to one H on metal and a hydroxyl), in eV": {"sites": 5, "mean": {"r²SCAN": 1.24, "HSE06": 1.29, "DD-PBE0": 1.33, "HISS": 1.48, "HSE06, relaxed": 1.29}, "standard_deviation": {"r²SCAN": 0.42, "HSE06": 0.46, "DD-PBE0": 0.48, "HISS": 0.56, "HSE06, relaxed": 0.46}, "least": {"r²SCAN": 0.95, "HSE06": 0.93, "DD-PBE0": 0.95, "HISS": 1.0, "HSE06, relaxed": 0.94}, "most": {"r²SCAN": 1.96, "HSE06": 2.07, "DD-PBE0": 2.13, "HISS": 2.42, "HSE06, relaxed": 2.07}, "note": "In r²SCAN the defect would probably ionise first at 1 of them."}, "log10 of the rate per second of the lowest hop found at charge 0 (from two H on metals to one H on metal and a hydroxyl), at 100 °C": {"sites": 4, "mean": {"r²SCAN": -2.6, "HSE06": -3.3, "DD-PBE0": -3.7, "HISS": -5.8, "HSE06, relaxed": -3.4}, "standard_deviation": {"r²SCAN": 5.9, "HSE06": 6.7, "DD-PBE0": 6.9, "HISS": 8.2, "HSE06, relaxed": 6.6}}, "log10 of the rate per second of the lowest hop found at charge 0 (from two H on metals to one H on metal and a hydroxyl), at 250 °C": {"sites": 4, "mean": {"r²SCAN": 1.9, "HSE06": 1.4, "DD-PBE0": 1.0, "HISS": -0.5, "HSE06, relaxed": 1.3}, "standard_deviation": {"r²SCAN": 4.3, "HSE06": 4.8, "DD-PBE0": 5.0, "HISS": 5.9, "HSE06, relaxed": 4.8}}, "log10 of the rate per second of the lowest hop found at charge 0 (from two H on metals to one H on metal and a hydroxyl), at 400 °C": {"sites": 4, "mean": {"r²SCAN": 4.4, "HSE06": 4.0, "DD-PBE0": 3.8, "HISS": 2.6, "HSE06, relaxed": 4.0}, "standard_deviation": {"r²SCAN": 3.4, "HSE06": 3.7, "DD-PBE0": 3.9, "HISS": 4.6, "HSE06, relaxed": 3.7}}, "the barrier of the lowest hop found at charge 0 (from two H on metals to H₂), in eV": {"sites": 5, "mean": {"r²SCAN": 1.18, "HSE06": 1.31, "DD-PBE0": 1.36, "HISS": 1.56, "HSE06, relaxed": 1.31}, "standard_deviation": {"r²SCAN": 0.25, "HSE06": 0.29, "DD-PBE0": 0.3, "HISS": 0.39, "HSE06, relaxed": 0.29}, "least": {"r²SCAN": 0.94, "HSE06": 1.01, "DD-PBE0": 1.06, "HISS": 1.25, "HSE06, relaxed": 1.01}, "most": {"r²SCAN": 1.59, "HSE06": 1.75, "DD-PBE0": 1.83, "HISS": 2.2, "HSE06, relaxed": 1.75}, "note": "In r²SCAN the defect would probably ionise first at 2 of them."}, "log10 of the rate per second of the lowest hop found at charge 0 (from two H on metals to H₂), at 100 °C": {"sites": 5, "mean": {"r²SCAN": -1.6, "HSE06": -3.2, "DD-PBE0": -3.9, "HISS": -6.6, "HSE06, relaxed": -3.3}, "standard_deviation": {"r²SCAN": 2.9, "HSE06": 3.4, "DD-PBE0": 3.6, "HISS": 4.8, "HSE06, relaxed": 3.4}}, "log10 of the rate per second of the lowest hop found at charge 0 (from two H on metals to H₂), at 250 °C": {"sites": 5, "mean": {"r²SCAN": 2.7, "HSE06": 1.5, "DD-PBE0": 1.0, "HISS": -0.9, "HSE06, relaxed": 1.5}, "standard_deviation": {"r²SCAN": 2.0, "HSE06": 2.4, "DD-PBE0": 2.5, "HISS": 3.4, "HSE06, relaxed": 2.4}}, "log10 of the rate per second of the lowest hop found at charge 0 (from two H on metals to H₂), at 400 °C": {"sites": 5, "mean": {"r²SCAN": 5.1, "HSE06": 4.2, "DD-PBE0": 3.8, "HISS": 2.3, "HSE06, relaxed": 4.2}, "standard_deviation": {"r²SCAN": 1.6, "HSE06": 1.8, "DD-PBE0": 1.9, "HISS": 2.6, "HSE06, relaxed": 1.8}}}